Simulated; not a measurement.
{"formula": "Cs3CuHg2F9", "space_group": "C2/m", "property": "relaxed structure and formation energy", "method": {"name": "r²SCAN", "program": "dft", "known_error": "On oxides and halides in our tests, it missed measured formation enthalpies by 0.07 eV per atom and volumes by 1% on average. Its competing phases and elements may have used any of our builds. Put on one zero, their energies agreed within 0.13 meV per atom in nine of ten, but about one magnetic run in fifty ended in another state."}, "notes": ["A learned potential took the relaxation's first steps, and DFT finished it. No distortion of lower symmetry was looked for, except any that an order of spins or orbitals brings, so the crystal may be unstable against one.", "The values with spin–orbit coupling rest on a further run, with no atom moved and the spins started along c. All the others leave it out.", "The hull is built from a list of measured and predicted phases of these elements, in the same method. Most of those were relaxed by a learned potential and then loosely by DFT, which in a few left the potential's cell as it was.", "In our tests the cohesive energies of 22 transition metals missed by 0.4 eV per atom on average, and a compound carries its elements' errors in proportion.", "A label such as Cs1 counts that element's sites, in the structure's order.", "The formation energy is relative to bcc Cs, fcc Cu, solid Hg and F₂ molecules.", "Our list of phases has no other structure of this formula, so none was compared.", "Its gap is called direct or indirect in the zone of the magnetic cell, which is twice as large as the crystal's primitive cell and folds its bands.", "r²SCAN can choose the wrong magnetic order, or give one to a crystal that really has none."], "caution": "Some of these results are doubtful; see the notes after them.", "structure": {"cell": {"a": 10.849, "b": 6.303, "c": 7.722, "beta": 90.4}, "sites": [["Cs", "2a", 0, 0, 0], ["Cs", "4i", 0.3357, 0, 0.332], ["Cu", "2c", 0, 0, 0.5], ["Hg", "4i", 0.3314, 0, 0.8169], ["F", "2b", 0, 0.5, 0], ["F", "4e", 0.25, 0.25, 0], ["F", "4i", 0.141, 0, 0.6466], ["F", "8j", 0.0838, 0.238, 0.346]], "relaxed_in": "r²SCAN", "before_relaxation": {"source": "a calculated one from the Alexandria database", "space_group": "P-3m1", "cell": {"a": 6.373, "c": 7.839}, "sites": [["Cs", "1a", 0, 0, 0], ["Cs", "2d", "1/3", "2/3", 0.3315], ["Cu", "1b", 0, 0, 0.5], ["Hg", "2d", "1/3", "2/3", 0.8154], ["F", "3e", 0.5, 0, 0], ["F", "6i", 0.1542, 0.8458, 0.6506]]}}, "values": {"formation_energy_eV_per_atom": -2.244, "energy_above_hull_meV_per_atom": 18, "cohesive_energy_eV_per_atom": 3.23, "band_gap_eV": 0.66, "gap_is_direct": false, "least_direct_gap_eV": 0.75, "density_g_per_cm3": 6.51, "volume_Å3_per_atom": 17.6, "magnetic_order": "antiferromagnetic", "kind_of_order_is_decided_in_this_method": true, "net_moment_μB_per_formula_unit": 0.0, "formation_energy_with_spin_orbit_eV_per_atom": -2.237, "band_gap_with_spin_orbit_eV": 0.64, "dimensions_of_bonding": 3, "is_polar": false, "nearest_neighbours_Å": {"Cu–F": 1.9, "Hg–F": 2.27, "Cs–F": 3.11}, "neighbours": {"Cs1 and Cs2": "12 F at 3.11 to 3.23 Å [CsF₁₂ cuboctahedron]", "Cu": "6 F (2 at 1.90 and 4 at 2.12 Å) [CuF₆ octahedron, uneven bonds]", "Hg": "6 F (2 at 2.27, 3 at 2.30 and 1 at 2.44 Å) [HgF₆ octahedron, angles 86 to 93°]", "F1 and F2": "2 Hg at 2.30 Å (180° apart) and 4 Cs at 3.13 to 3.15 Å", "F3 and F4": "1 Cu at 1.90 to 2.12 Å, 1 Hg at 2.27 to 2.44 Å (Cu–F–Hg 176 to 178°) and 4 Cs at 3.11 to 3.23 Å"}, "shortest_distances_of_other_pairs_Å": {"Cs–Hg": 3.75, "Cs–Cu": 3.84}, "lowest_mixture_of_other_formulas": [{"formula": "Cs2CuHgF6", "space_group": "I4/mmm", "share_of_atoms": 0.667, "formation_energy_eV_per_atom": -2.292, "structure_is_from": "our own calculations"}, {"formula": "CsHgF3", "space_group": "Pm-3m", "share_of_atoms": 0.333, "formation_energy_eV_per_atom": -2.203, "structure_is_from": "the Materials Project"}], "energy_above_that_mixture_meV_per_atom": 18}, "notes_on_the_results": {"notes": ["The crystal's relaxation began in space group P-3m1 with 15 atoms in the primitive cell, and didn't keep that symmetry.", "Through its 6 F, Cu shares corners with 6 Hg. Through its 6 F, Hg shares corners with 3 Cu and 3 Hg (Hg–F–Hg 180°). That count leaves out Cs.", "Against the structure on which the magnetic orders were first compared, the lowest one's relaxation shifts atoms by up to 0.14 Å.", "Without a U, the gap in r²SCAN of a compound with moments on an open d shell can be several times too narrow."]}, "run_times": {"relaxation_and_ground_state": ["The learned potential PET-MAD, first guess at the structure, which DFT may not use (15 atoms): 11 s on 4 vCPUs (Intel Xeon).", "r²SCAN single point, 5 runs (15 atoms): from 10 s (135 k-points, light settings) to 30 s (144 k-points, spin-polarised, light settings) on 4 vCPUs (Intel Xeon), summing to 81 s.", "r²SCAN single point, 13 runs (spin-polarised): from 10 s (15 atoms, 240 k-points, light settings) to 90 s (60 atoms, 72 k-points) on 16 vCPUs, summing to 6.1 min.", "r²SCAN relaxation, 4 runs (spin-polarised): from 20 s (15 atoms, 144 k-points, 5 steps) to 93 s (60 atoms, 40 k-points, 7 steps) on 16 vCPUs (Intel Xeon), summing to 3.6 min.", "r²SCAN single point with band energies, 3 runs (30 atoms, spin-polarised): from 28 s (24 k-points, bands at 10 k-points) to 61 s (144 k-points, bands at 89 k-points) on 16 vCPUs (Intel Xeon), summing to 2.3 min.", "r²SCAN+SOC single point with band energies (30 atoms, 24 k-points, bands at 10 k-points): 36 s on 16 vCPUs (AMD EPYC).", "Together these used 3.4 vCPU-hours."]}}